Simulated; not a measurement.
{"formula": "RbTiVS4", "space_group": "Cm", "property": "magnetocrystalline anisotropy and orbital moments", "method": {"name": "r²SCAN with spin–orbit coupling, in the projected form, by second variation", "program": "dft", "known_error": "Our tests hardly cover such a crystal, and so don't give its error. r²SCAN has no unique form for spins that can tilt. On 60 random magnets with small cells, in the DFT code but with older PAW data and coarser k-meshes, the spin–orbit part in its multicollinear form, which we trust less, differed from the projected form's by a median of 21%, and had the other sign for 6. In the projected form, second variation came within 10% of self-consistent runs for 56 of the 58 of those that had both."}, "notes": ["The anisotropy is for 0 K, and includes the dipolar energy. We haven't tested the orbital moments against measurements.", "An element's sites are numbered as they come in the structure.", "The remaining notes are on the crystal's structure and ground state.", "r²SCAN can choose the wrong magnetic order, or give one to a crystal that really has none."], "caution": "Some of these results are doubtful; see the notes after them.", "values": {"anisotropy_constant_MJ_per_m3": 0.0032, "anisotropy_energy_meV_per_magnetic_atom": 0.0033, "hard_axis": "[−0.02 0 1]", "direction_is_clear_of_the_known_error": false, "orbital_moments_μB": {"spins along b": {"V": -0.033}, "spins along [1 0 0.45]": {"V": -0.03}}}, "structure": {"cell": {"a": 16.081, "b": 3.496, "c": 5.957, "beta": 97.03}, "sites": [["Rb", "2a", 0, 0, 0], ["Ti", "2a", 0.2498, 0, 0.4064], ["V", "2a", 0.7481, 0, 0.8889], ["S", "2a", 0.1599, 0, 0.6974], ["S", "2a", 0.3335, 0, 0.0848], ["S", "2a", 0.6638, 0, 0.2039], ["S", "2a", 0.8384, 0, 0.5855]], "relaxed_in": "r²SCAN", "starting_structure": "a calculated one, made by putting other elements into a structure from the Materials Project or the Crystallography Open Database and relaxing it with the learned potential PET-OMat"}, "ground_state": {"method": "r²SCAN", "program": "dft", "energy_above_hull_meV_per_atom": 17, "magnetic_order": "antiferromagnetic"}, "notes_on_the_results": {"notes": ["In the calculated order, spins are parallel out to 3.50 Å, and opposed in all of the V–V pairs at 5.96 Å and in all at 6.91 Å. The real crystal's pattern can be another.", "These values may be far off, even in sign, since it is an insulator whose V has 2 of one spin's d orbitals, and none of the other's, over 80% full.", "Spin–orbit coupling is added to the collinear state by second variation. In r²SCAN the spin moments within atomic spheres are Ti ±0.05, V ±1.59, S1 ±0.03, S2 ±0.04 μB. Without spin–orbit coupling, and on a rough k-mesh, the gap is about 0.4 eV.", "The easiest direction comes out as b. Spins along [1 0 0.45] cost 0.0033 meV per magnetic atom more, and along [−0.02 0 1], the hardest, 0.1244. The barrier between the first two is K = 0.0032 MJ/m³, to within about 0.0002 from the k-points and their smearing. K is less than semilocal functionals usually miss by in an insulator, so which direction is easier isn't settled.", "In meV per magnetic atom, the energy along [1 0 0.45] less that along b is made of −0.0069 from spin–orbit coupling in second variation and +0.0102 from the dipolar fields between the atoms (without a sample's shape). Half the change in each element's spin–orbit energy is Rb −0.0019, Ti −0.0028, V +0.0046, S −0.0067. That splits what two elements cause together equally between them, and would add up to the first part if second order were exact.", "Orbital moments are means over a site's atoms, projected on orthogonalised (Löwdin) atomic orbitals, in second variation, and positive where parallel to the atom's spin.", "The dipolar part is summed over the spin density of the run without spin–orbit coupling. It leaves out each atom's field on itself, taking an atom to be all the points that lie nearest to it. With touching spheres as the atoms, it would be +0.0087 meV per magnetic atom, in place of +0.0102.", "In its projected form, r²SCAN sees the spin density only along the direction that is being tested, so a tilt of the spins away from that direction has no exchange field.", "The finest k-mesh has 480 points, with a smearing of 0.05 eV. The directions are compared by their free energies at that smearing. The PAW data and the cutoff, of 429 eV, are the defaults of the DFT code.", "The remaining notes are on the crystal's structure and ground state.", "Without a U, the gap in r²SCAN of a compound with moments on an open d shell can be several times too narrow."]}, "run_times": {"this_property": ["r²SCAN single point (14 atoms, 60 k-points, spin-polarised): 18 s on 4 vCPUs (Intel Xeon).", "NumPy and SciPy, dipolar sum over the spin density: 5 s on 4 vCPUs (Intel Xeon).", "r²SCAN single point with force-theorem magnetic anisotropy, continued from the converged state, 2 runs (14 atoms, 60 k-points, spin-polarised): 63 s and 4.0 min (480-point k-mesh for the non-self-consistent bands) on 4 vCPUs (Intel Xeon).", "Together these used 22 vCPU-minutes."]}}